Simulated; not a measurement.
{"formula": "MnPt6Sn", "space_group": "P4/mmm", "property": "orbital make-up of the electronic states", "method": {"name": "r²SCAN, with Löwdin's projections of the states", "program": "our DFT code", "known_error": "In our tests on 61 crystals, our DFT code and VASP agreed within 0.05 eV on a centre and 1 point on a share nine times in ten, but another choice of orbitals often changes a share by 10 to 60% of itself, and typically moves a centre by 0.1 eV, or by 0.3 for an early metal's d and 0.7 for a metal's p."}, "notes": ["Our DFT code projects the states on free atoms' orbitals, made orthogonal by Löwdin's method, and our own script averages over energy, so counts and shares are approximate.", "A shell's centre is the mean energy of the middle 80% of its filled states, over all its element's atoms, and its marks are the means around their 10% and 90% points. Its count includes its share of the bonds, so a formally empty shell has one too.", "Energies are from the Fermi level, and states are counted down to −12 eV, or −17 for Sn 5s and Sn 5p. A shell may have gaps between its marks, so its centre is a mean and needn't be a level. Weight in a distant band can pull a mark far out, and the centre too.", "Densities of states are of both spins, and are converged to about 5%, except beside narrow peaks and in dips. Those at the Fermi level are averaged over about 0.1 eV, so beside a steep edge they take in its tail.", "The rest of the states lies in shells that aren't named, such as most elements' outer s, or in no orbital, as between the atoms. Most metals' empty p shells aren't projected on, so their neighbours' counts and shares take in part of that weight.", "These states are calculated without spin–orbit coupling, which would split Pt 5d and Sn 5p.", "The remaining notes are on the crystal's structure and ground state.", "r²SCAN can give a metal moments that are too large, or that the real one lacks, and can choose the wrong order."], "values": {"filled_shells": {"Mn 3d": {"electrons_per_atom": 5.5, "centre_eV": -2.82, "lower_mark_eV": -5.1, "upper_mark_eV": -0.9}, "Pt 5d": {"electrons_per_atom": 9.0, "centre_eV": -3.38, "lower_mark_eV": -5.8, "upper_mark_eV": -1.0}, "Sn 5s": {"electrons_per_atom": 1.4, "centre_eV": -8.08, "lower_mark_eV": -10.7, "upper_mark_eV": -1.0}, "Sn 5p": {"electrons_per_atom": 2.5, "centre_eV": -5.21, "lower_mark_eV": -7.7, "upper_mark_eV": -1.7}}, "states_at_the_fermi_level_per_eV_per_atom": 0.73, "mean_states_per_eV_per_atom_in_ranges_from_the_fermi_level": {"−1.5 to 0 eV": 0.97, "−0.3 to 0 eV": 0.85, "0 to 0.3 eV": 0.58, "0 to 1.5 eV": 0.31}, "shares_at_the_fermi_level_percent": {"Pt 5d": 81, "Mn 3d": 4, "Sn 5p": 2, "Sn 5s": 2, "the rest": 10}, "states_at_the_fermi_level_per_eV_per_atom_of_its_element": {"Mn 3d": 0.24, "Pt 5d": 0.78, "Sn 5s": 0.13, "Sn 5p": 0.14}}, "structure": {"cell": {"a": 3.968, "c": 7.953}, "sites": [["Mn", "1a", 0, 0, 0], ["Pt", "1c", 0.5, 0.5, 0], ["Pt", "1d", 0.5, 0.5, 0.5], ["Pt", "4i", 0, 0.5, 0.242], ["Sn", "1b", 0, 0, 0.5]], "relaxed_in": "r²SCAN", "starting_structure": "a calculated one from the Alexandria database"}, "ground_state": {"method": "r²SCAN", "program": "our DFT code", "energy_above_hull_meV_per_atom": 12, "magnetic_order": "ferromagnetic"}, "notes_on_the_results": {"notes": ["Within 1.5 eV of the Fermi level the density of states, per eV and atom and averaged over about 0.1 eV, is highest (1.48) at −1.10 eV. Within 1.5 eV of the Fermi level it is lowest (0.12) at +0.75 eV."]}, "run_times": {"this_property": ["Our DFT code, r²SCAN single point with density of states (8 atoms, 405 k-points, 2,601-point k-mesh for the density of states, spin-polarised): 35 s on 16 vCPUs (AMD EPYC)."]}}